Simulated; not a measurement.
{"formula": "Li6Au5Cd", "space_group": "Immm", "property": "relaxed structure and formation energy", "method": {"name": "r²SCAN", "program": "dft", "known_error": "On alloys and other crystals with few anions or none in our tests, it missed measured formation enthalpies by 0.05 eV per atom and volumes by 1.5% on average. Its competing phases and elements may have used any of our builds. Put on one zero, their energies agreed within 0.13 meV per atom in nine of ten, but about one magnetic run in fifty ended in another state."}, "notes": ["A learned potential took the relaxation's first steps, and DFT finished it. No distortion of lower symmetry was looked for, except any that an order of spins or orbitals brings, so the crystal may be unstable against one.", "The values with spin–orbit coupling rest on a further run, with no atom moved. All the others leave it out.", "The hull is built from a list of measured and predicted phases of these elements, in the same method. Most of those were relaxed by a learned potential and then loosely by DFT, which in a few left the potential's cell as it was.", "In our tests the cohesive energies of 22 transition metals missed by 0.4 eV per atom on average, and a compound carries its elements' errors in proportion.", "The states at the Fermi level are averaged over about 0.1 eV.", "A label such as Li1 counts that element's sites, in the structure's order.", "The formation energy is relative to bcc Li, fcc Au and hcp Cd.", "Our list of phases has no other structure of this formula, so none was compared."], "structure": {"cell": {"a": 4.364, "b": 6.365, "c": 13.068}, "sites": [["Li", "4g", 0, 0.2304, 0], ["Li", "8l", 0, 0.2602, 0.3277], ["Au", "2b", 0, 0.5, 0.5], ["Au", "4i", 0, 0, 0.1697], ["Au", "4j", 0.5, 0, 0.3407], ["Cd", "2c", 0.5, 0.5, 0]], "relaxed_in": "r²SCAN", "before_relaxation": {"source": "a calculated one from the Alexandria database", "space_group": "Immm", "cell": {"a": 4.464, "b": 6.254, "c": 13.463}, "sites": [["Li", "4g", 0, 0.2315, 0], ["Li", "8l", 0, 0.2597, 0.3272], ["Au", "2b", 0, 0.5, 0.5], ["Au", "4i", 0, 0, 0.1687], ["Au", "4j", 0.5, 0, 0.3405], ["Cd", "2c", 0.5, 0.5, 0]]}}, "values": {"formation_energy_eV_per_atom": -0.495, "energy_above_hull_meV_per_atom": 4, "cohesive_energy_eV_per_atom": 2.8, "band_gap_eV": 0.0, "states_at_fermi_level_per_eV_per_atom": 0.25, "unenhanced_sommerfeld_coefficient_mJ_per_K2_per_mol_of_atoms": 0.59, "density_g_per_cm3": 10.42, "volume_Å3_per_atom": 15.12, "magnetic_order": "none", "formation_energy_with_spin_orbit_eV_per_atom": -0.491, "band_gap_with_spin_orbit_eV": 0.0, "states_at_fermi_level_with_spin_orbit_per_eV_per_atom": 0.25, "dimensions_of_bonding": 3, "is_polar": false, "nearest_neighbours_Å": {"Li–Au": 2.63, "Li–Cd": 2.78}, "neighbours": {"Li1": "6 Au (2 at 2.63, 2 at 2.66 and 2 at 2.70 Å), 2 Cd at 2.78 Å and 5 Li (1 at 2.93 and 4 at 3.14 Å)", "Li2": "7 Au at 2.65 to 2.74 Å, 1 Cd at 2.80 Å and 5 Li (2 at 2.98, 1 at 3.05 and 2 at 3.14 Å)", "Au1": "8 Li (4 at 2.63 and 4 at 2.72 Å), 4 Au at 3.11 Å and 2 Cd at 3.18 Å", "Au2": "8 Li (2 at 2.65 and 6 at 2.66 Å) and 6 Au (2 at 3.11, 2 at 3.12 and 2 at 3.19 Å)", "Au3": "8 Li (2 at 2.68, 2 at 2.70 and 4 at 2.74 Å), 2 Cd at 3.02 Å and 4 Au (2 at 3.12 and 2 at 3.19 Å)", "Cd": "8 Li (4 at 2.78 and 4 at 2.80 Å) and 6 Au (4 at 3.02 and 2 at 3.18 Å)"}, "lowest_mixture_of_other_formulas": [{"formula": "LiAu", "space_group": "Pmma", "share_of_atoms": 0.667, "formation_energy_eV_per_atom": -0.534, "structure_is_by_analogy": true}, {"formula": "Li2AuCd", "space_group": "I-4m2", "share_of_atoms": 0.333, "formation_energy_eV_per_atom": -0.43, "structure_is_from": "Alexandria"}], "energy_above_that_mixture_meV_per_atom": 4}, "notes_on_the_results": {"notes": ["The relaxed crystal is itself among the listed phases, one from Alexandria.", "No lower state came from starting with parallel spins."]}, "run_times": {"relaxation_and_ground_state": ["The learned potential PET-MAD, first guess at the structure, which DFT may not use (12 atoms): 9 s on 4 vCPUs (Intel Xeon).", "r²SCAN single point, 5 runs (12 atoms): from 15 s (48 k-points, spin-polarised) to 44 s (480 k-points) on 4 vCPUs (Intel Xeon), summing to 2.3 min.", "r²SCAN relaxation (12 atoms, 192 k-points, 5 steps): 9 s on 16 vCPUs (Intel Xeon).", "r²SCAN single point with band energies (12 atoms, 243 k-points, bands at 220 k-points): 18 s on 16 vCPUs (Intel Xeon).", "r²SCAN single point with density of states (12 atoms, 135 k-points, 1,080-point k-mesh for the density of states): 11 s on 16 vCPUs (Intel Xeon).", "r²SCAN+SOC single point with density of states (12 atoms, 135 k-points, 1,080-point k-mesh for the density of states): 59 s on 16 vCPUs (Intel Xeon).", "Together these used 36 vCPU-minutes."]}}